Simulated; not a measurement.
{"series": "Ions by the loss of Me from AlMe₃₋ₙBrₙ, in the gas", "what_changes": "the number of Me ligands that Br replaces, n", "about": "These values are gathered from the members' own records, and the series may have further members that aren't given here. A pair of members is compared in the methods that have both. The methods disagree on it if two put it in opposite orders, each by more than any stated margin, and it's otherwise too close to tell if one is within that margin. Signs are counted likewise. A percentage is null where the mean size is within the margin. Agreement between methods doesn't show that they're right.", "quantities": [{"quantity": "the threshold at 0 K of dissociative attachment, with the electron on what is lost, in eV", "methods_and_checks": ["A threshold is the least energy that an electron has to bring for the parts at rest, with no barrier or resonance calculated, and a negative one means that the step gives out energy. Single points in PySCF, in a triple-zeta basis with diffuse functions (quadruple zeta for CCSD(T)), on ωB97X-D3(BJ) structures, with a shared spin–orbit shift and, unless the value is vertical, zero-point energy. A member may never have been made. Each ion has the lowest form that any start reached. Other isomers weren't searched for, and may lie lower. Thresholds of attachment aren't checked against measurements."], "members": [{"member": "e⁻ + AlMe3 → AlMe2 + CH3⁻", "ωB97M-V": 3.58, "PBE0-D3(BJ)": 3.45, "r²SCAN-D4": 3.38, "B2GP-PLYP-D3(BJ)": 3.49, "CCSD(T)": 3.49}, {"member": "e⁻ + AlMe2Br → AlMeBr + CH3⁻", "ωB97M-V": 3.55, "PBE0-D3(BJ)": 3.44, "r²SCAN-D4": 3.36, "B2GP-PLYP-D3(BJ)": 3.48, "CCSD(T)": 3.47}, {"member": "e⁻ + AlMeBr2 → AlBr2 + CH3⁻", "ωB97M-V": 3.53, "PBE0-D3(BJ)": 3.43, "r²SCAN-D4": 3.34, "B2GP-PLYP-D3(BJ)": 3.46, "CCSD(T)": 3.46}], "agreement": {"margin": 0.05, "all methods": {"on_each_member's_sign": {"agree": 3, "disagree": 0}, "on_each_pair's_order": {"agree": 0, "disagree": 0, "too_close_to_tell": 3}}, "PBE0-D3(BJ) against ωB97M-V": {"on_each_member's_sign": {"agree": 3, "disagree": 0}, "on_each_pair's_order": {"agree": 0, "disagree": 0, "too_close_to_tell": 3}, "mean_difference": -0.113, "mean_absolute_difference_as_percent_of_the_mean_size": 3.2, "mean_absolute_difference_in_changes_between_members_as_percent_of_their_mean_size": null}, "r²SCAN-D4 against ωB97M-V": {"on_each_member's_sign": {"agree": 3, "disagree": 0}, "on_each_pair's_order": {"agree": 0, "disagree": 0, "too_close_to_tell": 3}, "mean_difference": -0.193, "mean_absolute_difference_as_percent_of_the_mean_size": 5.4, "mean_absolute_difference_in_changes_between_members_as_percent_of_their_mean_size": null}, "B2GP-PLYP-D3(BJ) against ωB97M-V": {"on_each_member's_sign": {"agree": 3, "disagree": 0}, "on_each_pair's_order": {"agree": 0, "disagree": 0, "too_close_to_tell": 3}, "mean_difference": -0.0767, "mean_absolute_difference_as_percent_of_the_mean_size": 2.2, "mean_absolute_difference_in_changes_between_members_as_percent_of_their_mean_size": null}, "CCSD(T) against ωB97M-V": {"on_each_member's_sign": {"agree": 3, "disagree": 0}, "on_each_pair's_order": {"agree": 0, "disagree": 0, "too_close_to_tell": 3}, "mean_difference": -0.08, "mean_absolute_difference_as_percent_of_the_mean_size": 2.3, "mean_absolute_difference_in_changes_between_members_as_percent_of_their_mean_size": null}}}, {"quantity": "the threshold at 0 K of dissociative ionisation, in eV", "methods_and_checks": ["A threshold is the least energy that an electron has to bring for the parts at rest, with no barrier or resonance calculated, and a negative one means that the step gives out energy. Single points in PySCF, in a triple-zeta basis with diffuse functions (quadruple zeta for CCSD(T)), on ωB97X-D3(BJ) structures, with a shared spin–orbit shift and, unless the value is vertical, zero-point energy. A member may never have been made. Each ion has the lowest form that any start reached. Other isomers weren't searched for, and may lie lower. The check that follows covers only the members that are marked as within it. On 16 measured thresholds of dissociative ionisation (of halomethanes, three hydrides and three carbonyls), ωB97M-V is off by a mean of 0.25 eV (2.1%), which passes the limit of 3% that was set beforehand, as do its trends."], "members": [{"member": "e⁻ + AlMe3 → AlMe2⁺ + CH3 + 2 e⁻", "ωB97M-V": 9.62, "PBE0-D3(BJ)": 9.58, "r²SCAN-D4": 9.51, "B2GP-PLYP-D3(BJ)": 9.55, "CCSD(T)": 9.71}, {"member": "e⁻ + AlMe2Br → AlMeBr⁺ + CH3 + 2 e⁻", "ωB97M-V": 10.34, "PBE0-D3(BJ)": 10.29, "r²SCAN-D4": 10.19, "B2GP-PLYP-D3(BJ)": 10.24, "CCSD(T)": 10.38}, {"member": "e⁻ + AlMeBr2 → AlBr2⁺ + CH3 + 2 e⁻", "ωB97M-V": 11.07, "PBE0-D3(BJ)": 11.01, "r²SCAN-D4": 10.9, "B2GP-PLYP-D3(BJ)": 10.94, "CCSD(T)": 11.06}], "agreement": {"margin": 0.05, "all methods": {"on_each_member's_sign": {"agree": 3, "disagree": 0}, "on_each_pair's_order": {"agree": 3, "disagree": 0}}, "PBE0-D3(BJ) against ωB97M-V": {"on_each_member's_sign": {"agree": 3, "disagree": 0}, "on_each_pair's_order": {"agree": 3, "disagree": 0}, "mean_difference": -0.05, "mean_absolute_difference_as_percent_of_the_mean_size": 0.5, "mean_absolute_difference_in_changes_between_members_as_percent_of_their_mean_size": 1.4}, "r²SCAN-D4 against ωB97M-V": {"on_each_member's_sign": {"agree": 3, "disagree": 0}, "on_each_pair's_order": {"agree": 3, "disagree": 0}, "mean_difference": -0.143, "mean_absolute_difference_as_percent_of_the_mean_size": 1.4, "mean_absolute_difference_in_changes_between_members_as_percent_of_their_mean_size": 4.1}, "B2GP-PLYP-D3(BJ) against ωB97M-V": {"on_each_member's_sign": {"agree": 3, "disagree": 0}, "on_each_pair's_order": {"agree": 3, "disagree": 0}, "mean_difference": -0.1, "mean_absolute_difference_as_percent_of_the_mean_size": 1.0, "mean_absolute_difference_in_changes_between_members_as_percent_of_their_mean_size": 4.1}, "CCSD(T) against ωB97M-V": {"on_each_member's_sign": {"agree": 3, "disagree": 0}, "on_each_pair's_order": {"agree": 3, "disagree": 0}, "mean_difference": 0.04, "mean_absolute_difference_as_percent_of_the_mean_size": 0.5, "mean_absolute_difference_in_changes_between_members_as_percent_of_their_mean_size": 6.9}}}, {"quantity": "the threshold at 0 K of dissociative attachment, with the electron on what remains, in eV", "methods_and_checks": ["A threshold is the least energy that an electron has to bring for the parts at rest, with no barrier or resonance calculated, and a negative one means that the step gives out energy. Single points in PySCF, in a triple-zeta basis with diffuse functions (quadruple zeta for CCSD(T)), on ωB97X-D3(BJ) structures, with a shared spin–orbit shift and, unless the value is vertical, zero-point energy. A member may never have been made. Each ion has the lowest form that any start reached. Other isomers weren't searched for, and may lie lower. Thresholds of attachment aren't checked against measurements."], "members": [{"member": "e⁻ + AlMe3 → AlMe2⁻ + CH3", "ωB97M-V": 2.7, "PBE0-D3(BJ)": 2.61, "r²SCAN-D4": 2.53, "B2GP-PLYP-D3(BJ)": 2.64, "CCSD(T)": 2.55}, {"member": "e⁻ + AlMe2Br → AlMeBr⁻ + CH3", "ωB97M-V": 1.9, "PBE0-D3(BJ)": 1.84, "r²SCAN-D4": 1.81, "B2GP-PLYP-D3(BJ)": 1.88, "CCSD(T)": 1.82}, {"member": "e⁻ + AlMeBr2 → AlBr2⁻ + CH3", "ωB97M-V": 1.0, "PBE0-D3(BJ)": 0.98, "r²SCAN-D4": 0.97, "B2GP-PLYP-D3(BJ)": 1.01, "CCSD(T)": 1.01}], "agreement": {"margin": 0.05, "all methods": {"on_each_member's_sign": {"agree": 3, "disagree": 0}, "on_each_pair's_order": {"agree": 3, "disagree": 0}}, "PBE0-D3(BJ) against ωB97M-V": {"on_each_member's_sign": {"agree": 3, "disagree": 0}, "on_each_pair's_order": {"agree": 3, "disagree": 0}, "mean_difference": -0.0567, "mean_absolute_difference_as_percent_of_the_mean_size": 3.0, "mean_absolute_difference_in_changes_between_members_as_percent_of_their_mean_size": 4.1}, "r²SCAN-D4 against ωB97M-V": {"on_each_member's_sign": {"agree": 3, "disagree": 0}, "on_each_pair's_order": {"agree": 3, "disagree": 0}, "mean_difference": -0.0967, "mean_absolute_difference_as_percent_of_the_mean_size": 5.2, "mean_absolute_difference_in_changes_between_members_as_percent_of_their_mean_size": 8.2}, "B2GP-PLYP-D3(BJ) against ωB97M-V": {"on_each_member's_sign": {"agree": 3, "disagree": 0}, "on_each_pair's_order": {"agree": 3, "disagree": 0}, "mean_difference": -0.0233, "mean_absolute_difference_as_percent_of_the_mean_size": 1.6, "mean_absolute_difference_in_changes_between_members_as_percent_of_their_mean_size": 4.1}, "CCSD(T) against ωB97M-V": {"on_each_member's_sign": {"agree": 3, "disagree": 0}, "on_each_pair's_order": {"agree": 3, "disagree": 0}, "mean_difference": -0.0733, "mean_absolute_difference_as_percent_of_the_mean_size": 4.3, "mean_absolute_difference_in_changes_between_members_as_percent_of_their_mean_size": 9.4}}}]}